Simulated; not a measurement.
{"film": "amorphous HfSiO₄", "gas": "H₂", "bond": "Hf–O", "reaction": "Hf–O + H₂ → Hf–H + H–O", "method": "Plane-wave PAW DFT in VASP 6.6.1, at Γ, in fixed periodic cells with one molecule and no spin. The learned potential PET-MAD, with D3(BJ), proposed paths from each bond's roomiest sides, chose the bonds that DFT repeats, and chose the optimiser's steps. r²SCAN+rVV10 converged every minimum and saddle on its own forces at 400 eV, and relaxed down both sides of each saddle. Vibrations, and the energies that an outcome or a doubt quotes, are also at those settings. The other energies are single points at those structures, at 600 eV and with harder PAW datasets for most non-metals, in r²SCAN+rVV10, r²SCAN, rev-vdW-DF2 and PBE0-D3(BJ), of which the last three may prefer other structures. The top and the products were also tried as a triplet and with opposed spins, in r²SCAN+rVV10.", "cells": "The film is modelled by 6 periodic cells, with no surface, which were chosen from 8 for a low energy, a wide gap and few dangling bonds. First the learned potential PET-MAD-S 1.6 quenched them from the melt at a median of about 70 K/ps, with springs to keep hot anions from pairing. r²SCAN, in an earlier build of our DFT code, then aged each by keeping whichever of over 100 local disturbances lowered it, and r²SCAN+rVV10 relaxed it to zero stress. This record uses 3 of them, with their atoms relaxed again in VASP.", "atoms_in_a_cell": {"Hf": 18, "O": 72, "Si": 18}, "check_against_measurements": "These reactions missed our check against the literature, which is thin, and covers only H₂O and H₂ at Si–O, Ge–O, Si–Si and Si–N. With zero-point energies, r²SCAN+rVV10's lowest energies of reaction were 0.5 to 1.6 eV under four measured enthalpies, in silica, a sodium silicate and amorphous silicon, with one sign right. That mean error of 1.1 eV, or 530% of their size, misses both our first mark of 35% and the looser 0.3 eV that replaced it. Looking afterwards, we found each measured value between our lowest and typical ones, so these quickly made cells' most strained bonds are probably weaker than those that such measurements see. Only two of three measured orders were right, as H₂ came out harder to free from silicon than from its nitride. Two barriers met their mark of 25% on average, which says little: H₂'s release from silicon was 36% too high, and SiO₂'s typical barrier for H₂O matched a value that a model only extrapolates from the growth of cracks.", "known_errors": "In 14 such reactions of small molecules, all four functionals put the top too low against CCSD(T), by 0.16 to 0.23 eV on average (12 to 18%). So their agreement doesn't bound the error, and a rate may be 10³ to 10⁴ times too high at 25 °C, though tunnelling would raise the true one. Their energies of reaction were 0.03 to 0.05 eV off (4 to 8%). At 26 bonds in films, none of them a sulphide or selenide, our second DFT code agreed in r²SCAN+rVV10 to about 0.01 eV (1 to 2%). So did a 2×2×2 mesh, but for In₂O₃ and silicon's Si–Si, where it was 0.05 to 0.08 eV higher (3 to 13%). The search can miss the molecule's lowest pose near a bond, which leaves a barrier too low. The rest is by the learned potential. In a cell twice as wide, tops moved by 0.05 eV on average (3%) and products by 0.08 eV (13%), mostly down. The choice of random bonds leaves a typical value unsure by about 0.2 eV (11% of a top, and 27% of an energy of reaction), and a lowest value depends on these cells' few most strained bonds. The search is less sure in a film with a metal. In three of six such cases, twice the effort found a top or products 0.3 to 0.4 eV lower (about half the lowest values' mean size). It moved medians by up to 0.4 eV (45% of their mean size) for H₂O, and by up to 1.9 eV (160%) for HBr in Al₂O₃, so a large molecule's typical values in a dense film mean little.", "definitions": "The molecule H–Y splits across one of the film's bonds M–X, to give M–Y and X–H. Here M is Hf, X is O, and Y is the molecule's other H. At a metal, Y usually ends among several cations, of which M is only one and needn't be the nearest, so a film's different bonds can give much the same products. Energies over the free gas include the strain of making room in a cell of fixed volume, which a surface would spare, and which can outweigh the bonds' own energies in a dense film or for a large molecule. The molecule reacts alone, inside the film. A second molecule, a surface, a charge or a radical can lower the barrier greatly. Other reactions, as where H goes to an atom that isn't bonded to M, weren't searched, and may be easier or end lower. These products too may lie lower once they have moved further apart. The top is the path's highest saddle, and the barrier counts from the lowest minimum found before it, which is usually the intact molecule near the bond or bound to M. Its way through the film to that minimum isn't included, and may be the slower step. The potential also proposed other forms of the molecule and of the products near the path's two ends, and the ways between those and the path weren't followed. The energy of reaction is that of the products' lowest form found. Where the film relaxed lower once the gas was taken away, energies count from that. Rates are for one bond, by harmonic transition-state theory, with no tunnelling or back reaction. Only the molecule, M, X and X's own H vibrate, none more softly than 60 cm⁻¹. A prefactor goes with the barrier as given, and so holds the zero-point term. The rate at 1 bar is the rate once there times the chance that a molecule is there, in equilibrium with an ideal gas, and free energies have each gas at 1 bar. The film needn't last at these temperatures.", "search": "The cells have 328 such bonds. The potential searched 24 at random, and 24 more whose tops or products were their cell's lowest in a quicker look at the rest. At the random ones it found a saddle at 18, products that didn't last at 4, no path at 1 and the molecule splitting at another bond first at 1. Those counts aren't DFT's.", "summary_eV": {"the lowest top over the free gas": {"r²SCAN+rVV10": 0.95, "r²SCAN": 1.06, "rev-vdW-DF2": 1.0, "PBE0-D3(BJ)": 0.91, "note": "M and X stay bonded."}, "the barrier at the bond with the lowest top": {"r²SCAN+rVV10": 1.01, "r²SCAN": 1.01, "rev-vdW-DF2": 1.0, "PBE0-D3(BJ)": 0.98, "note": "M and X stay bonded."}, "the lowest energy of reaction": {"r²SCAN+rVV10": 0.17, "r²SCAN": 0.28, "rev-vdW-DF2": 0.23, "PBE0-D3(BJ)": 0.08, "note": "M and X stay bonded."}, "a typical top over the free gas": {"r²SCAN+rVV10": 1.86, "r²SCAN": 1.99, "rev-vdW-DF2": 1.93, "PBE0-D3(BJ)": 1.77, "note": "It's over 3 bonds. M and X stay bonded at 3 of them."}, "a typical barrier": {"note": "None is given at a metal, where it would mostly measure dragging a bound molecule from another cation to a crowded bond."}, "a typical energy of reaction": {"r²SCAN+rVV10": 1.34, "r²SCAN": 1.47, "rev-vdW-DF2": 1.4, "PBE0-D3(BJ)": 1.24, "note": "It's over 3 bonds. M and X stay bonded at 3 of them."}}, "methods_agree_on": {"the sign of the lowest energy of reaction": true, "the sign of a typical energy of reaction": true, "the order of the bonds' tops": true, "the order of their energies of reaction": true}, "bonds": [{"cell": 1, "atoms_M_and_X": [3, 48], "chosen_for": "being typical", "outcome": "The path has one saddle. With the rest of the film held, the reacting atoms have no unstable vibration at the top, so their softest stands in for it, and any rate is rougher. M and X stay bonded in the products.", "over_the_free_gas_and_the_bare_film_eV": {"before the top": {"r²SCAN+rVV10": 0.17, "r²SCAN": 0.28, "rev-vdW-DF2": 0.24, "PBE0-D3(BJ)": 0.14}, "top": {"r²SCAN+rVV10": 1.86, "r²SCAN": 2.0, "rev-vdW-DF2": 1.95, "PBE0-D3(BJ)": 1.76}, "products": {"r²SCAN+rVV10": 1.38, "r²SCAN": 1.52, "rev-vdW-DF2": 1.46, "PBE0-D3(BJ)": 1.29}}, "barrier_eV": {"r²SCAN+rVV10": 1.7, "r²SCAN": 1.71, "rev-vdW-DF2": 1.71, "PBE0-D3(BJ)": 1.62}, "r²SCAN+rVV10": {"zero-point_energies_to_add_eV": {"before the top": 0.12, "top": 0.22, "products": 0.27}, "bare_film": {"M's_neighbours_Å": "O 2.05, O 2.07, O 2.10, O 2.11, O 2.11, O 2.21", "X's_neighbours_Å": "Si 1.71, Hf 2.07, Hf 2.14", "angles_at_X_from_M_degrees": [100, 141], "distances_Å": {"M–X": 2.07}, "Bader_charges": {"M": 2.69, "X": -1.43}, "gap_at_Γ_eV": {"r²SCAN+rVV10": 4.64, "PBE0-D3(BJ)": 6.57}}, "before the top": {"distances_Å": {"M–X": 2.07, "M–Y": 3.08, "Y–H": 0.74, "X–H": 3.24}, "Bader_charges": {"M": 2.69, "X": -1.43, "Y": -0.04, "H": 0.04}, "Y's_neighbours_Å": "H 0.74", "gap_at_Γ_eV": {"r²SCAN+rVV10": 4.66, "PBE0-D3(BJ)": 6.59}}, "top": {"distances_Å": {"M–X": 2.18, "M–Y": 1.87, "Y–H": 2.32, "X–H": 0.99}, "Bader_charges": {"M": 2.57, "X": -1.4, "Y": -0.5, "H": 0.66}, "gap_at_Γ_eV": {"r²SCAN+rVV10": 3.06, "PBE0-D3(BJ)": 4.72}}, "products": {"distances_Å": {"M–X": 2.2, "M–Y": 1.98, "Y–H": 3.24, "X–H": 0.98}, "Bader_charges": {"M": 2.65, "X": -1.39, "Y": -0.52, "H": 0.65}, "Y's_neighbours_Å": "Hf 1.98, Hf 1.98", "other_bonds_changed": {"made": {"Hf(M)–O": 1, "Hf–H(Y)": 1}}, "gap_at_Γ_eV": {"r²SCAN+rVV10": 3.86, "PBE0-D3(BJ)": 5.6}}, "atoms_about_M_at_the_top_Å": "Hf(M) 0.00 0.00 0.00; H(Y) -0.61 0.20 -1.76; O 1.19 -1.77 -0.06; O -1.31 -1.62 -0.57; O -0.64 -0.50 2.02; O(X) 0.00 2.17 -0.23; O 1.62 0.58 -1.37; O 1.73 0.95 1.09; O -2.60 0.62 0.03; H(H) -0.43 2.42 -1.08; Hf 0.00 -2.70 -1.65; O -1.25 2.32 1.84; Hf 2.30 2.38 -0.41; Si -0.23 3.41 1.20; O 1.44 3.86 0.83; O -0.93 3.01 -2.81; O 1.42 3.43 -2.01; O -3.21 2.22 -2.04; O 0.35 -0.46 -4.50; O -0.69 4.57 0.12; Si 0.47 3.64 -3.33; Si -2.49 3.48 -2.75", "rates": {"25 °C": {"log10_prefactor_per_s": 10.4, "log10_rate_once_there_per_s": -18.3, "log10_rate_at_1_bar_per_s": -27.8, "its_range_over_the_methods": [-30.1, -26.0], "free_energy_of_reaction_eV": 1.96}, "400 °C": {"log10_prefactor_per_s": 10.9, "log10_rate_once_there_per_s": -1.8, "log10_rate_at_1_bar_per_s": -8.9, "its_range_over_the_methods": [-10.0, -8.1], "free_energy_of_reaction_eV": 2.47}, "900 °C": {"log10_prefactor_per_s": 11.0, "log10_rate_once_there_per_s": 3.7, "log10_rate_at_1_bar_per_s": -2.5, "its_range_over_the_methods": [-3.1, -2.1], "free_energy_of_reaction_eV": 3.16}}}}, {"cell": 2, "atoms_M_and_X": [3, 76], "chosen_for": "being typical", "outcome": "The path has one saddle. M and X stay bonded in the products.", "over_the_free_gas_and_the_bare_film_eV": {"before the top": {"r²SCAN+rVV10": -0.03, "r²SCAN": 0.08, "rev-vdW-DF2": 0.06, "PBE0-D3(BJ)": -0.05}, "top": {"r²SCAN+rVV10": 1.62, "r²SCAN": 1.75, "rev-vdW-DF2": 1.72, "PBE0-D3(BJ)": 1.54}, "products": {"r²SCAN+rVV10": 1.22, "r²SCAN": 1.35, "rev-vdW-DF2": 1.28, "PBE0-D3(BJ)": 1.14}}, "barrier_eV": {"r²SCAN+rVV10": 1.65, "r²SCAN": 1.67, "rev-vdW-DF2": 1.66, "PBE0-D3(BJ)": 1.59}, "r²SCAN+rVV10": {"zero-point_energies_to_add_eV": {"before the top": 0.13, "top": 0.15, "products": 0.24}, "top's_imaginary_wavenumber_with_the_rest_of_the_film_held_per_cm": 381, "bare_film": {"M's_neighbours_Å": "O 1.95, O 2.04, O 2.06, O 2.07, O 2.36, O 2.37", "X's_neighbours_Å": "Hf 2.01, Hf 2.06, Hf 2.16", "angles_at_X_from_M_degrees": [111, 115], "distances_Å": {"M–X": 2.06}, "Bader_charges": {"M": 2.65, "X": -1.28}, "gap_at_Γ_eV": {"r²SCAN+rVV10": 4.76, "PBE0-D3(BJ)": 6.71}}, "before the top": {"distances_Å": {"M–X": 2.05, "M–Y": 3.22, "Y–H": 0.75, "X–H": 2.43}, "Bader_charges": {"M": 2.66, "X": -1.28, "Y": 0.0, "H": 0.0}, "Y's_neighbours_Å": "H 0.75", "gap_at_Γ_eV": {"r²SCAN+rVV10": 4.76, "PBE0-D3(BJ)": 6.72}}, "top": {"distances_Å": {"M–X": 2.21, "M–Y": 3.16, "Y–H": 1.57, "X–H": 1.01}, "Bader_charges": {"M": 2.66, "X": -1.34, "Y": -0.57, "H": 0.64}, "other_bonds_changed": {"made": {"Hf–H(Y)": 1}}, "gap_at_Γ_eV": {"r²SCAN+rVV10": 3.3, "PBE0-D3(BJ)": 4.95}}, "products": {"distances_Å": {"M–X": 2.23, "M–Y": 2.07, "Y–H": 2.3, "X–H": 0.99}, "Bader_charges": {"M": 2.61, "X": -1.32, "Y": -0.58, "H": 0.66}, "Y's_neighbours_Å": "Hf 2.07, Hf 2.09", "other_bonds_changed": {"made": {"Hf–H(Y)": 1}, "parted": {"Hf–O": 1}}, "gap_at_Γ_eV": {"r²SCAN+rVV10": 3.73, "PBE0-D3(BJ)": 5.44}}, "atoms_about_M_at_the_top_Å": "Hf(M) 0.00 0.00 0.00; O -1.83 0.66 0.10; O 0.29 0.37 1.96; O -0.86 -1.84 -0.32; O(X) 0.11 1.63 -1.49; O 1.96 1.07 0.07; O 1.27 -1.38 -1.41; H(H) -0.49 2.32 -1.07; O 1.71 -1.58 1.34; Si 0.09 -2.56 -1.37; O -0.93 -0.16 -3.00; H(Y) -0.13 3.15 0.22; Hf 1.69 3.07 -0.51; Hf 0.53 1.15 -3.46; O -3.04 2.97 0.55; O 2.31 2.18 -3.06; O 2.09 4.03 1.11; O 0.88 4.29 -1.93; O -1.94 4.23 -1.59", "rates": {"25 °C": {"log10_prefactor_per_s": 12.3, "log10_rate_once_there_per_s": -15.5, "log10_rate_at_1_bar_per_s": -22.2, "its_range_over_the_methods": [-24.5, -21.0], "free_energy_of_reaction_eV": 1.76}, "400 °C": {"log10_prefactor_per_s": 12.3, "log10_rate_once_there_per_s": 0.0, "log10_rate_at_1_bar_per_s": -6.2, "its_range_over_the_methods": [-7.2, -5.6], "free_energy_of_reaction_eV": 2.26}, "900 °C": {"log10_prefactor_per_s": 12.2, "log10_rate_once_there_per_s": 5.1, "log10_rate_at_1_bar_per_s": -0.7, "its_range_over_the_methods": [-1.3, -0.4], "free_energy_of_reaction_eV": 2.93}}}}, {"cell": 2, "atoms_M_and_X": [7, 43], "chosen_for": "being typical", "outcome": "The path has one saddle. The barrier counts from another minimum of the molecule's, which lies 0.25 eV under the path's start. M and X stay bonded in the products.", "over_the_free_gas_and_the_bare_film_eV": {"before the top": {"r²SCAN+rVV10": -0.08, "r²SCAN": 0.03, "rev-vdW-DF2": -0.03, "PBE0-D3(BJ)": -0.1}, "top": {"r²SCAN+rVV10": 2.1, "r²SCAN": 2.21, "rev-vdW-DF2": 2.12, "PBE0-D3(BJ)": 2.0}, "products": {"r²SCAN+rVV10": 1.42, "r²SCAN": 1.53, "rev-vdW-DF2": 1.47, "PBE0-D3(BJ)": 1.3}}, "barrier_eV": {"r²SCAN+rVV10": 2.18, "r²SCAN": 2.17, "rev-vdW-DF2": 2.16, "PBE0-D3(BJ)": 2.1}, "r²SCAN+rVV10": {"zero-point_energies_to_add_eV": {"before the top": 0.08, "top": 0.15, "products": 0.25}, "top's_imaginary_wavenumber_with_the_rest_of_the_film_held_per_cm": 173, "bare_film": {"M's_neighbours_Å": "O 1.91, O 1.94, O 2.05, O 2.21, O 2.24, O 2.54", "X's_neighbours_Å": "Si 1.65, Hf 2.17, Hf 2.24", "angles_at_X_from_M_degrees": [104, 127], "distances_Å": {"M–X": 2.24}, "Bader_charges": {"M": 2.66, "X": -1.51}, "gap_at_Γ_eV": {"r²SCAN+rVV10": 4.76, "PBE0-D3(BJ)": 6.71}}, "before the top": {"distances_Å": {"M–X": 2.22, "M–Y": 4.66, "Y–H": 0.75, "X–H": 2.77}, "Bader_charges": {"M": 2.66, "X": -1.51, "Y": -0.02, "H": 0.02}, "Y's_neighbours_Å": "H 0.75", "gap_at_Γ_eV": {"r²SCAN+rVV10": 4.78, "PBE0-D3(BJ)": 6.73}}, "top": {"distances_Å": {"M–X": 3.25, "M–Y": 2.0, "Y–H": 1.27, "X–H": 1.04}, "Bader_charges": {"M": 2.57, "X": -1.47, "Y": -0.55, "H": 0.6}, "gap_at_Γ_eV": {"r²SCAN+rVV10": 4.79, "PBE0-D3(BJ)": 6.6}}, "products": {"distances_Å": {"M–X": 2.58, "M–Y": 2.03, "Y–H": 2.6, "X–H": 0.98}, "Bader_charges": {"M": 2.59, "X": -1.48, "Y": -0.55, "H": 0.7}, "Y's_neighbours_Å": "Hf 2.03, Hf 2.03", "other_bonds_changed": {"made": {"Hf–H(Y)": 1}}, "gap_at_Γ_eV": {"r²SCAN+rVV10": 4.53, "PBE0-D3(BJ)": 6.3}}, "atoms_about_M_at_the_top_Å": "Hf(M) 0.00 0.00 0.00; O -1.44 0.05 1.25; O -0.45 -1.78 -0.60; H(Y) -0.54 1.93 0.02; O 1.52 -0.13 1.33; O -0.10 0.81 -2.03; H(H) 0.59 2.47 0.27; O 1.72 -0.87 -2.01; O(X) 1.36 2.94 -0.23; Hf 0.09 2.98 -2.03; O -1.05 2.18 2.77; O 3.73 1.42 -0.24; Si 2.89 2.73 -0.80; O 2.53 2.58 -2.36; O -1.36 4.04 -1.43; O 3.66 3.94 -0.12", "rates": {"25 °C": {"log10_prefactor_per_s": 10.8, "log10_rate_once_there_per_s": -26.0, "log10_rate_at_1_bar_per_s": -30.4, "its_range_over_the_methods": [-32.3, -28.8], "free_energy_of_reaction_eV": 1.97}, "400 °C": {"log10_prefactor_per_s": 10.9, "log10_rate_once_there_per_s": -5.4, "log10_rate_at_1_bar_per_s": -9.9, "its_range_over_the_methods": [-10.7, -9.2], "free_energy_of_reaction_eV": 2.47}, "900 °C": {"log10_prefactor_per_s": 10.8, "log10_rate_once_there_per_s": 1.4, "log10_rate_at_1_bar_per_s": -3.0, "its_range_over_the_methods": [-3.4, -2.5], "free_energy_of_reaction_eV": 3.13}}}}, {"cell": 3, "atoms_M_and_X": [9, 80], "chosen_for": "a low top", "outcome": "The path has one saddle. With the rest of the film held, the reacting atoms have no unstable vibration at the top, so their softest stands in for it, and any rate is rougher. M and X stay bonded in the products.", "over_the_free_gas_and_the_bare_film_eV": {"before the top": {"r²SCAN+rVV10": -0.06, "r²SCAN": 0.05, "rev-vdW-DF2": 0.0, "PBE0-D3(BJ)": -0.08}, "top": {"r²SCAN+rVV10": 0.95, "r²SCAN": 1.06, "rev-vdW-DF2": 1.0, "PBE0-D3(BJ)": 0.91}, "products": {"r²SCAN+rVV10": 0.9, "r²SCAN": 1.02, "rev-vdW-DF2": 0.95, "PBE0-D3(BJ)": 0.83}}, "barrier_eV": {"r²SCAN+rVV10": 1.01, "r²SCAN": 1.01, "rev-vdW-DF2": 1.0, "PBE0-D3(BJ)": 0.98}, "r²SCAN+rVV10": {"zero-point_energies_to_add_eV": {"before the top": 0.12, "top": 0.13, "products": 0.21}, "bare_film": {"M's_neighbours_Å": "O 1.95, O 1.99, O 2.03, O 2.10, O 2.13", "X's_neighbours_Å": "Hf 2.04, Hf 2.10, Hf 2.16", "angles_at_X_from_M_degrees": [97, 108], "distances_Å": {"M–X": 2.1}, "Bader_charges": {"M": 2.61, "X": -1.28}, "gap_at_Γ_eV": {"r²SCAN+rVV10": 4.79, "PBE0-D3(BJ)": 6.72}}, "before the top": {"distances_Å": {"M–X": 2.13, "M–Y": 2.46, "Y–H": 0.75, "X–H": 2.27}, "Bader_charges": {"M": 2.61, "X": -1.28, "Y": -0.01, "H": 0.02}, "Y's_neighbours_Å": "H 0.75", "gap_at_Γ_eV": {"r²SCAN+rVV10": 4.81, "PBE0-D3(BJ)": 6.74}}, "top": {"distances_Å": {"M–X": 2.44, "M–Y": 1.94, "Y–H": 1.28, "X–H": 1.06}, "Bader_charges": {"M": 2.55, "X": -1.31, "Y": -0.51, "H": 0.56}, "gap_at_Γ_eV": {"r²SCAN+rVV10": 4.21, "PBE0-D3(BJ)": 5.95}}, "products": {"distances_Å": {"M–X": 2.37, "M–Y": 1.86, "Y–H": 2.11, "X–H": 0.97}, "Bader_charges": {"M": 2.52, "X": -1.33, "Y": -0.53, "H": 0.66}, "Y's_neighbours_Å": "Hf 1.86", "gap_at_Γ_eV": {"r²SCAN+rVV10": 3.62, "PBE0-D3(BJ)": 5.34}}, "atoms_about_M_at_the_top_Å": "Hf(M) 0.00 0.00 0.00; O -1.57 -1.14 0.12; H(Y) -1.17 1.27 -0.90; O 0.56 0.54 1.84; O 1.47 0.39 -1.38; O 1.39 -1.75 0.11; H(H) -0.43 2.18 -0.38; O(X) 0.47 2.39 0.14; Hf 2.30 2.17 -0.86; Hf 0.96 2.72 2.23; O 2.85 2.43 1.24; O -0.83 3.32 2.65; O 1.74 3.68 -1.96; O -2.35 2.94 -3.09; O 1.50 4.74 1.31", "rates": {"25 °C": {"log10_prefactor_per_s": 12.1, "log10_rate_once_there_per_s": -4.9, "log10_rate_at_1_bar_per_s": -10.8, "its_range_over_the_methods": [-12.7, -10.0], "free_energy_of_reaction_eV": 1.41}, "400 °C": {"log10_prefactor_per_s": 11.9, "log10_rate_once_there_per_s": 4.4, "log10_rate_at_1_bar_per_s": -1.3, "its_range_over_the_methods": [-2.1, -0.9], "free_energy_of_reaction_eV": 1.87}, "900 °C": {"log10_prefactor_per_s": 11.7, "log10_rate_once_there_per_s": 7.4, "log10_rate_at_1_bar_per_s": 2.0, "its_range_over_the_methods": [1.5, 2.2], "free_energy_of_reaction_eV": 2.48}}}}, {"cell": 3, "atoms_M_and_X": [17, 60], "chosen_for": "a low top and low products", "outcome": "The path has one saddle. M and X stay bonded in the products.", "over_the_free_gas_and_the_bare_film_eV": {"before the top": {"r²SCAN+rVV10": 0.36, "r²SCAN": 0.47, "rev-vdW-DF2": 0.41, "PBE0-D3(BJ)": 0.34}, "top": {"r²SCAN+rVV10": 1.0, "r²SCAN": 1.11, "rev-vdW-DF2": 1.03, "PBE0-D3(BJ)": 0.98}, "products": {"r²SCAN+rVV10": 0.17, "r²SCAN": 0.28, "rev-vdW-DF2": 0.23, "PBE0-D3(BJ)": 0.08}}, "barrier_eV": {"r²SCAN+rVV10": 0.64, "r²SCAN": 0.64, "rev-vdW-DF2": 0.62, "PBE0-D3(BJ)": 0.63}, "r²SCAN+rVV10": {"zero-point_energies_to_add_eV": {"before the top": 0.18, "top": 0.13, "products": 0.25}, "top's_imaginary_wavenumber_with_the_rest_of_the_film_held_per_cm": 1034, "bare_film": {"M's_neighbours_Å": "O 1.94, O 2.05, O 2.09, O 2.23, O 2.27, O 2.32, O 2.38", "X's_neighbours_Å": "Hf 1.93, Hf 1.94", "angles_at_X_from_M_degrees": [122], "distances_Å": {"M–X": 1.94}, "Bader_charges": {"M": 2.64, "X": -1.22}, "gap_at_Γ_eV": {"r²SCAN+rVV10": 4.79, "PBE0-D3(BJ)": 6.72}}, "before the top": {"distances_Å": {"M–X": 1.96, "M–Y": 2.32, "Y–H": 0.76, "X–H": 2.21}, "Bader_charges": {"M": 2.64, "X": -1.22, "Y": -0.03, "H": 0.04}, "Y's_neighbours_Å": "H 0.76, Hf 2.32", "other_bonds_changed": {"parted": {"Hf–O": 1}}, "gap_at_Γ_eV": {"r²SCAN+rVV10": 4.96, "PBE0-D3(BJ)": 6.89}}, "top": {"distances_Å": {"M–X": 2.07, "M–Y": 1.99, "Y–H": 1.05, "X–H": 1.21}, "Bader_charges": {"M": 2.6, "X": -1.23, "Y": -0.42, "H": 0.44}, "other_bonds_changed": {"parted": {"Hf–O": 1}}, "gap_at_Γ_eV": {"r²SCAN+rVV10": 5.01, "PBE0-D3(BJ)": 6.9}}, "products": {"distances_Å": {"M–X": 2.12, "M–Y": 1.93, "Y–H": 2.45, "X–H": 0.97}, "Bader_charges": {"M": 2.6, "X": -1.3, "Y": -0.52, "H": 0.66}, "Y's_neighbours_Å": "Hf 1.93, Hf 2.08", "other_bonds_changed": {"made": {"Hf–H(Y)": 1}, "parted": {"Hf–O": 1}}, "gap_at_Γ_eV": {"r²SCAN+rVV10": 4.88, "PBE0-D3(BJ)": 6.66}}, "atoms_about_M_at_the_top_Å": "Hf(M) 0.00 0.00 0.00; H(Y) 0.59 -1.88 -0.27; H(H) 1.23 -1.34 -0.91; O -1.57 -1.13 0.68; O(X) 1.57 -0.26 -1.33; O -0.85 1.18 1.48; O 1.36 -0.64 1.72; O 1.47 1.66 0.66; O -1.18 -0.88 -1.83; O -1.04 1.57 -1.43; Hf -1.75 -2.77 -0.85; Hf 3.17 0.89 -1.10; O 0.11 -3.31 -2.02; O 3.00 -2.69 1.11; Si 1.28 -4.39 -1.59; O 2.70 -3.65 -1.70", "rates": {"25 °C": {"log10_prefactor_per_s": 13.3, "log10_rate_once_there_per_s": 2.6, "log10_rate_at_1_bar_per_s": -11.5, "its_range_over_the_methods": [-13.5, -11.2], "free_energy_of_reaction_eV": 0.72}, "400 °C": {"log10_prefactor_per_s": 12.8, "log10_rate_once_there_per_s": 8.1, "log10_rate_at_1_bar_per_s": -1.6, "its_range_over_the_methods": [-2.4, -1.4], "free_energy_of_reaction_eV": 1.21}, "900 °C": {"log10_prefactor_per_s": 12.6, "log10_rate_once_there_per_s": 9.9, "log10_rate_at_1_bar_per_s": 1.8, "its_range_over_the_methods": [1.3, 1.9], "free_energy_of_reaction_eV": 1.87}}}}], "run_times": ["r²SCAN+rVV10 relaxation of the film alone, in VASP, 3 runs (108 atoms): 361 to 947 s each on 16 vCPUs (AMD EPYC).", "a search for the reaction's paths with the learned potential PET-MAD and D3(BJ), 3 runs (110 atoms): 3,685 to 4,683 s each on 8 vCPUs (Intel Xeon).", "r²SCAN+rVV10 search for the saddle and its two sides, in VASP, with the learned potential PET-MAD choosing the steps, 5 runs (110 atoms): 1,838 to 2,879 s each on 16 vCPUs (AMD EPYC, Intel Xeon).", "r²SCAN+rVV10 relaxation of the products, in VASP, with the learned potential PET-MAD choosing the steps, 5 runs (110 atoms): 354 to 487 s each on 16 vCPUs (AMD EPYC, Intel Xeon).", "single points in r²SCAN+rVV10, then rev-vdW-DF2, then r²SCAN, then PBE0-D3(BJ), in VASP, 19 runs (2 to 110 atoms): 162 to 3,446 s each on 16 vCPUs (AMD EPYC, Intel Xeon).", "r²SCAN+rVV10 vibrations of the reacting atoms, by finite differences, in VASP, 20 runs (108 to 110 atoms): 822 to 2,214 s each on 16 vCPUs (AMD EPYC, Intel Xeon).", "r²SCAN+rVV10 single points with no spin, opposed spins and as a triplet, in VASP, 10 runs (110 atoms): 886 to 3,722 s each on 16 vCPUs (AMD EPYC, Intel Xeon).", "r²SCAN+rVV10 relaxation of the film once the gas is taken out, in VASP, with the learned potential PET-MAD choosing the steps, 5 runs (108 atoms): 314 to 638 s each on 16 vCPUs (AMD EPYC).", "r²SCAN+rVV10 relaxation and vibrations of the free gas, in VASP (2 atoms): 198 s on 16 vCPUs (AMD EPYC)."]}